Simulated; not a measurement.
{"series": "Responses to fields and strains: ZrO2 with 4 X on cation sites and 2 W on cation sites, in a cell of 32 formula units, stress-free", "what_changes": "the element X", "about": "These values are gathered from the members' own records, and the series may have further members that aren't given here. A pair of members is compared in the methods that have both. The methods disagree on it if two put it in opposite orders, each by more than any stated margin, and it's otherwise too close to tell if one is within that margin. Signs are counted likewise. A percentage is null where the mean size is within the margin. Agreement between methods doesn't show that they're right.", "quantities": [{"quantity": "the polar phase's mean static permittivity", "methods_and_checks": ["DFT, for one domain at 0 K, from structures that the learned potential PET-MAD proposed. Each functional has its own relaxations. Against measurements, the static permittivity of stress-free cells in r²SCAN+rVV10 had errors of −31 to +145% (8 values) in HfO2 and its alloys and −11 to +27% (6 values) in ZrO2 and its alloys."], "members": [{"member": "Al", "note": "No value in r²SCAN+rVV10. It relaxed to a structure nearer to the tetragonal phase."}, {"member": "Sc", "r²SCAN+rVV10": 26.1, "r²SCAN": 27.2, "PBEsol": 27.5, "LDA": 25.6, "HSE06": 26.4}, {"member": "Y", "r²SCAN+rVV10": 26.2, "r²SCAN": 27.3, "PBEsol": 27.6, "LDA": 25.7, "HSE06": 26.4}, {"member": "La", "r²SCAN+rVV10": 29.6, "r²SCAN": 31.2, "PBEsol": 31.1, "LDA": 31.4, "HSE06": 30.8}], "agreement": {"margin": 0.3, "all methods": {"on_each_member's_sign": {"agree": 3, "disagree": 0}, "on_each_pair's_order": {"agree": 2, "disagree": 0, "too_close_to_tell": 1}}, "r²SCAN against r²SCAN+rVV10": {"on_each_member's_sign": {"agree": 3, "disagree": 0}, "on_each_pair's_order": {"agree": 2, "disagree": 0, "too_close_to_tell": 1}, "mean_difference": 1.27, "mean_absolute_difference_as_percent_of_the_mean_size": 4.6, "mean_absolute_difference_in_changes_between_members_as_percent_of_their_mean_size": 14.3}, "PBEsol against r²SCAN+rVV10": {"on_each_member's_sign": {"agree": 3, "disagree": 0}, "on_each_pair's_order": {"agree": 2, "disagree": 0, "too_close_to_tell": 1}, "mean_difference": 1.43, "mean_absolute_difference_as_percent_of_the_mean_size": 5.3, "mean_absolute_difference_in_changes_between_members_as_percent_of_their_mean_size": 2.9}, "LDA against r²SCAN+rVV10": {"on_each_member's_sign": {"agree": 3, "disagree": 0}, "on_each_pair's_order": {"agree": 2, "disagree": 0, "too_close_to_tell": 1}, "mean_difference": 0.267, "mean_absolute_difference_as_percent_of_the_mean_size": 3.4, "mean_absolute_difference_in_changes_between_members_as_percent_of_their_mean_size": 65.7}, "HSE06 against r²SCAN+rVV10": {"on_each_member's_sign": {"agree": 3, "disagree": 0}, "on_each_pair's_order": {"agree": 2, "disagree": 0, "too_close_to_tell": 1}, "mean_difference": 0.567, "mean_absolute_difference_as_percent_of_the_mean_size": 2.1, "mean_absolute_difference_in_changes_between_members_as_percent_of_their_mean_size": 28.6}}}, {"quantity": "the polar phase's e33, in C/m²", "methods_and_checks": ["DFT, for one domain at 0 K, from structures that the learned potential PET-MAD proposed. Each functional has its own relaxations. Signs are for an axis along the polarisation, as counted from the fluorite structure. This quantity wasn't checked against measurements in HfO2 or ZrO2."], "members": [{"member": "Al", "note": "No value in r²SCAN+rVV10. It relaxed to a structure nearer to the tetragonal phase."}, {"member": "Sc", "r²SCAN+rVV10": -1.9, "r²SCAN": -1.86, "PBEsol": -1.78, "LDA": -1.92, "HSE06": -1.84}, {"member": "Y", "r²SCAN+rVV10": -1.88, "r²SCAN": -1.75, "PBEsol": -1.74, "LDA": -1.95, "HSE06": -1.66}, {"member": "La", "r²SCAN+rVV10": -2.06, "r²SCAN": -2.01, "PBEsol": -1.83, "LDA": -2.19, "HSE06": -2.11}], "agreement": {"margin": 0.015, "all methods": {"on_each_member's_sign": {"agree": 3, "disagree": 0}, "on_each_pair's_order": {"agree": 2, "disagree": 1}}, "r²SCAN against r²SCAN+rVV10": {"on_each_member's_sign": {"agree": 3, "disagree": 0}, "on_each_pair's_order": {"agree": 3, "disagree": 0}, "mean_difference": 0.0733, "mean_absolute_difference_as_percent_of_the_mean_size": 3.8, "mean_absolute_difference_in_changes_between_members_as_percent_of_their_mean_size": 50.0}, "PBEsol against r²SCAN+rVV10": {"on_each_member's_sign": {"agree": 3, "disagree": 0}, "on_each_pair's_order": {"agree": 3, "disagree": 0}, "mean_difference": 0.163, "mean_absolute_difference_as_percent_of_the_mean_size": 8.4, "mean_absolute_difference_in_changes_between_members_as_percent_of_their_mean_size": 61.1}, "LDA against r²SCAN+rVV10": {"on_each_member's_sign": {"agree": 3, "disagree": 0}, "on_each_pair's_order": {"agree": 2, "disagree": 1}, "mean_difference": -0.0733, "mean_absolute_difference_as_percent_of_the_mean_size": 3.8, "mean_absolute_difference_in_changes_between_members_as_percent_of_their_mean_size": 61.1}, "HSE06 against r²SCAN+rVV10": {"on_each_member's_sign": {"agree": 3, "disagree": 0}, "on_each_pair's_order": {"agree": 3, "disagree": 0}, "mean_difference": 0.0767, "mean_absolute_difference_as_percent_of_the_mean_size": 5.7, "mean_absolute_difference_in_changes_between_members_as_percent_of_their_mean_size": 150.0}}}, {"quantity": "the polar phase's d33 with its plane clamped, in pm/V", "methods_and_checks": ["DFT, for one domain at 0 K, from structures that the learned potential PET-MAD proposed. Each functional has its own relaxations. Signs are for an axis along the polarisation, as counted from the fluorite structure. This quantity wasn't checked against measurements in HfO2 or ZrO2."], "members": [{"member": "Al", "note": "No value in r²SCAN+rVV10. It relaxed to a structure nearer to the tetragonal phase."}, {"member": "Sc", "r²SCAN+rVV10": -5.29, "r²SCAN": -5.18, "PBEsol": -5.12, "LDA": -5.34, "HSE06": -5.01}, {"member": "Y", "r²SCAN+rVV10": -5.51, "r²SCAN": -5.11, "PBEsol": -5.24, "LDA": -5.66, "HSE06": -4.68}, {"member": "La", "r²SCAN+rVV10": -6.61, "r²SCAN": -6.63, "PBEsol": -5.93, "LDA": -7.35, "HSE06": -7.25}], "agreement": {"margin": 0.05, "all methods": {"on_each_member's_sign": {"agree": 3, "disagree": 0}, "on_each_pair's_order": {"agree": 2, "disagree": 1}}, "r²SCAN against r²SCAN+rVV10": {"on_each_member's_sign": {"agree": 3, "disagree": 0}, "on_each_pair's_order": {"agree": 2, "disagree": 1}, "mean_difference": 0.163, "mean_absolute_difference_as_percent_of_the_mean_size": 3.0, "mean_absolute_difference_in_changes_between_members_as_percent_of_their_mean_size": 31.8}, "PBEsol against r²SCAN+rVV10": {"on_each_member's_sign": {"agree": 3, "disagree": 0}, "on_each_pair's_order": {"agree": 3, "disagree": 0}, "mean_difference": 0.373, "mean_absolute_difference_as_percent_of_the_mean_size": 6.4, "mean_absolute_difference_in_changes_between_members_as_percent_of_their_mean_size": 38.6}, "LDA against r²SCAN+rVV10": {"on_each_member's_sign": {"agree": 3, "disagree": 0}, "on_each_pair's_order": {"agree": 3, "disagree": 0}, "mean_difference": -0.313, "mean_absolute_difference_as_percent_of_the_mean_size": 5.4, "mean_absolute_difference_in_changes_between_members_as_percent_of_their_mean_size": 52.3}, "HSE06 against r²SCAN+rVV10": {"on_each_member's_sign": {"agree": 3, "disagree": 0}, "on_each_pair's_order": {"agree": 2, "disagree": 1}, "mean_difference": 0.157, "mean_absolute_difference_as_percent_of_the_mean_size": 10.1, "mean_absolute_difference_in_changes_between_members_as_percent_of_their_mean_size": 111.4}}}, {"quantity": "the tetragonal phase's mean static permittivity", "methods_and_checks": ["DFT, for one domain at 0 K, from structures that the learned potential PET-MAD proposed. Each functional has its own relaxations. Against measurements, the static permittivity of stress-free cells in r²SCAN+rVV10 had errors of −31 to +145% (8 values) in HfO2 and its alloys and −11 to +27% (6 values) in ZrO2 and its alloys."], "members": [{"member": "Al", "note": "In every method the tetragonal cell has distorted with the cell's own period, and only 54 to 58% of the Hf and Zr that could have eight bonds keep them. That can halve its permittivity.", "r²SCAN+rVV10": 31.6, "r²SCAN": 33.6, "PBEsol": 33.1, "LDA": 31.0, "HSE06": 34.1}, {"member": "Sc", "note": "In r²SCAN, PBEsol and HSE06 the tetragonal cell has distorted with the cell's own period, and only 69 to 77% of the Hf and Zr that could have eight bonds keep them. That can halve its permittivity.", "r²SCAN+rVV10": 41.9, "r²SCAN": 49.6, "PBEsol": 44.7, "LDA": 36.3, "HSE06": 46.3}, {"member": "Y", "note": "In r²SCAN+rVV10, r²SCAN, PBEsol and HSE06 the tetragonal cell has distorted with the cell's own period, and only 58 to 69% of the Hf and Zr that could have eight bonds keep them. That can halve its permittivity.", "r²SCAN+rVV10": 35.5, "r²SCAN": 40.0, "PBEsol": 36.9, "LDA": 33.6, "HSE06": 38.4}, {"member": "La", "note": "In every method the tetragonal cell has distorted with the cell's own period, and only 31 to 62% of the Hf and Zr that could have eight bonds keep them. That can halve its permittivity. In r²SCAN+rVV10 the tetragonal cell would deform if it were wholly free, so its permittivity is only that of a held cell. The other methods weren't tested for that.", "PBEsol": 60.9, "LDA": 35.2, "HSE06": 49.0}]}, {"quantity": "the monoclinic phase's mean static permittivity", "methods_and_checks": ["DFT, for one domain at 0 K, from structures that the learned potential PET-MAD proposed. Each functional has its own relaxations. Against measurements, the static permittivity of stress-free cells in r²SCAN+rVV10 had errors of −31 to +145% (8 values) in HfO2 and its alloys and −11 to +27% (6 values) in ZrO2 and its alloys."], "members": [{"member": "Al", "r²SCAN+rVV10": 22.1, "r²SCAN": 22.7, "PBEsol": 21.5, "LDA": 20.5, "HSE06": 21.6}, {"member": "Sc", "r²SCAN+rVV10": 20.7, "r²SCAN": 21.1, "PBEsol": 21.6, "LDA": 20.3, "HSE06": 20.3}, {"member": "Y", "r²SCAN+rVV10": 20.7, "r²SCAN": 21.3, "PBEsol": 21.7, "LDA": 20.3, "HSE06": 20.6}, {"member": "La", "note": "In every method the monoclinic cell lies 36 to 43% of the way from the pure phase to the tetragonal phase, so its permittivity can be far from an undistorted one's.", "r²SCAN+rVV10": 29.7, "r²SCAN": 29.0, "PBEsol": 27.4, "LDA": 25.3, "HSE06": 26.8}], "agreement": {"margin": 0.3, "all methods": {"on_each_member's_sign": {"agree": 4, "disagree": 0}, "on_each_pair's_order": {"agree": 3, "disagree": 0, "too_close_to_tell": 3}}, "r²SCAN against r²SCAN+rVV10": {"on_each_member's_sign": {"agree": 4, "disagree": 0}, "on_each_pair's_order": {"agree": 5, "disagree": 0, "too_close_to_tell": 1}, "mean_difference": 0.225, "mean_absolute_difference_as_percent_of_the_mean_size": 2.5, "mean_absolute_difference_in_changes_between_members_as_percent_of_their_mean_size": 14.4}, "PBEsol against r²SCAN+rVV10": {"on_each_member's_sign": {"agree": 4, "disagree": 0}, "on_each_pair's_order": {"agree": 3, "disagree": 0, "too_close_to_tell": 3}, "mean_difference": -0.25, "mean_absolute_difference_as_percent_of_the_mean_size": 5.2, "mean_absolute_difference_in_changes_between_members_as_percent_of_their_mean_size": 40.1}, "LDA against r²SCAN+rVV10": {"on_each_member's_sign": {"agree": 4, "disagree": 0}, "on_each_pair's_order": {"agree": 3, "disagree": 0, "too_close_to_tell": 3}, "mean_difference": -1.7, "mean_absolute_difference_as_percent_of_the_mean_size": 7.3, "mean_absolute_difference_in_changes_between_members_as_percent_of_their_mean_size": 46.5}, "HSE06 against r²SCAN+rVV10": {"on_each_member's_sign": {"agree": 4, "disagree": 0}, "on_each_pair's_order": {"agree": 5, "disagree": 0, "too_close_to_tell": 1}, "mean_difference": -0.975, "mean_absolute_difference_as_percent_of_the_mean_size": 4.2, "mean_absolute_difference_in_changes_between_members_as_percent_of_their_mean_size": 29.9}}}]}